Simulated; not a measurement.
{"formula": "MnPd6Cu", "space_group": "P4/mmm", "property": "altermagnetism and spin splitting", "method": {"name": "r²SCAN", "program": "dft", "known_error": "Its classing of a given order agreed with a second analysis for all 137 antiferromagnets in our tests, so it is as sure as the calculated order and structure."}, "notes": ["In the calculated order, spins are parallel out to 5.47 Å, and opposed in 1/3 of the Mn–Mn pairs at 7.74 Å and in half at 8.66 Å. The real crystal's pattern can be another.", "The remaining notes are on the crystal's structure and ground state.", "r²SCAN can give a metal moments that are too large, or that the real one lacks, and can choose the wrong order."], "values": {"is_altermagnet": false, "largest_spin_moment_within_a_sphere_μB": 4.17}, "structure": {"cell": {"a": 3.871, "c": 7.746}, "sites": [["Mn", "1a", 0, 0, 0], ["Pd", "1c", 0.5, 0.5, 0], ["Pd", "1d", 0.5, 0.5, 0.5], ["Pd", "4i", 0, 0.5, 0.2534], ["Cu", "1b", 0, 0, 0.5]], "relaxed_in": "r²SCAN", "starting_structure": "a calculated one from the Alexandria database"}, "ground_state": {"method": "r²SCAN", "program": "dft", "energy_above_hull_meV_per_atom": 15, "magnetic_order": "antiferromagnetic"}, "notes_on_the_results": {"notes": ["It isn't an altermagnet, since a translation takes one spin's atoms to the other's, which makes the two spins' bands the same at every k-point. None of the orders that were searched is one."]}}